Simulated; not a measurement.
{"formula": "VNi3Al2", "space_group": "P4/mmm", "property": "orbital make-up of the electronic states", "method": {"name": "r²SCAN, with Löwdin's projections of the states", "program": "our DFT code", "known_error": "In our tests on 61 crystals, our DFT code and VASP agreed within 0.05 eV on a centre and 1 point on a share nine times in ten, but another choice of orbitals often changes a share by 10 to 60% of itself, and typically moves a centre by 0.1 eV, or by 0.3 for an early metal's d and 0.7 for a metal's p."}, "notes": ["Our DFT code projects the states on free atoms' orbitals, made orthogonal by Löwdin's method, and our own script averages over energy, so counts and shares are approximate.", "A shell's centre is the mean energy of the middle 80% of its filled states, over all its element's atoms, and its marks are the means around their 10% and 90% points. Its count includes its share of the bonds, so a formally empty shell has one too.", "Energies are from the Fermi level, and states are counted down to −12 eV, or −17 for V 3d and Al 3p. A shell may have gaps between its marks, so its centre is a mean and needn't be a level. Weight in a distant band can pull a mark far out, and the centre too.", "Densities of states are of both spins, and are converged to about 5%, except beside narrow peaks and in dips. Those at the Fermi level are averaged over about 0.1 eV, so beside a steep edge they take in its tail.", "The rest of the states lies in shells that aren't named, such as most elements' outer s, or in no orbital, as between the atoms. Most metals' empty p shells aren't projected on, so their neighbours' counts and shares take in part of that weight.", "The remaining notes are on the crystal's structure and ground state.", "r²SCAN can give a metal moments that are too large, or that the real one lacks, and can choose the wrong order."], "caution": "The crystal's structure or ground state is in some doubt; see the notes after the results.", "values": {"filled_shells": {"V 3d": {"electrons_per_atom": 3.9, "centre_eV": -2.08, "lower_mark_eV": -4.2, "upper_mark_eV": -0.4}, "Ni 3d": {"electrons_per_atom": 8.9, "centre_eV": -2.55, "lower_mark_eV": -4.1, "upper_mark_eV": -1.2}, "Al 3p": {"electrons_per_atom": 2.5, "centre_eV": -4.53, "lower_mark_eV": -8.3, "upper_mark_eV": -1.3}}, "states_at_the_fermi_level_per_eV_per_atom": 0.51, "mean_states_per_eV_per_atom_in_ranges_from_the_fermi_level": {"−1.5 to 0 eV": 0.65, "−0.3 to 0 eV": 0.54, "0 to 0.3 eV": 0.54, "0 to 1.5 eV": 0.61}, "shares_at_the_fermi_level_percent": {"Ni 3d": 48, "V 3d": 31, "Al 3p": 13, "the rest": 8}, "states_at_the_fermi_level_per_eV_per_atom_of_its_element": {"V 3d": 0.94, "Ni 3d": 0.49, "Al 3p": 0.2}}, "structure": {"cell": {"a": 2.787, "c": 9.198}, "sites": [["V", "1a", 0, 0, 0], ["Ni", "1d", 0.5, 0.5, 0.5], ["Ni", "2h", 0.5, 0.5, 0.1775], ["Al", "2g", 0, 0, 0.3376]], "relaxed_in": "r²SCAN", "starting_structure": "a calculated one from the Alexandria database"}, "ground_state": {"method": "r²SCAN", "program": "our DFT code", "energy_above_hull_meV_per_atom": 32, "magnetic_order": "antiferromagnetic", "kind_of_order_is_decided_in_this_method": false}, "notes_on_the_results": {"notes": ["Within 1.5 eV of the Fermi level the density of states, per eV and atom and averaged over about 0.1 eV, is highest (0.82) at −1.25 eV. Within 1.5 eV of the Fermi level it is lowest (0.42) at the upper end of that range.", "The remaining notes are on the crystal's structure and ground state.", "The magnetic order is undecided, since the lowest states are too close to rank with confidence."]}, "run_times": {"this_property": ["Our DFT code, r²SCAN single point with density of states (12 atoms, 507 k-points, 2,116-point k-mesh for the density of states, spin-polarised): 47 s on 16 vCPUs (AMD EPYC)."]}}